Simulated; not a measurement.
{"material": "amorphous SiO₂/largely crystalline HfO₂ with an oxide layer of 75% Nb and 25% Th", "family": "dipole layers between amorphous silica and largely crystalline hafnia", "design": {"dopant": "Nb", "codopant": "Th", "share": 25}, "added_cations_1e14_per_cm2": {"Nb": 5.44, "Th": 1.81}, "method": "Learned potentials made this structure. NEP89 quenched the two films, and PET-MAD relaxed them, and then, with every mass set to 25 u, melted the middle of the stack at 5000 K, held it at 3200 K for 4.5 ps, cooled it to 1400 K in 9 ps and then to 100 K, and relaxed it. r²SCAN at 500 eV (PAW, Γ point, dipole correction) then relaxed it for up to 12 steps, towards 0.12 eV/Å. Atoms tagged 0 stayed where the potentials put them, and those tagged 2 moved as one body. The undoped stacks' and crystalline oxides' values were calculated beforehand in the DFT code, with the same PAW files. A threshold shift is the vacuum step of a blank, which is the same stack with a layer of HfO₂, less this stack's.", "check_against_measurements": "This method missed its check: for six elements, differences between mean shifts were 0.32 V off, where 0.25 was allowed and predicting no change gives 0.44. That supports a large change's direction, and not its size. The other quantities are unchecked. No measured shift was compared for Nb. No measured shift was compared for Th.", "limits": "There is no silicon channel, gate metal or fixed charge, and the layer was put at the interface by hand. The potentials have no explicit long-range electrostatics. PET-MAD's energies favour large dipoles more than r²SCAN's do, so it probably exaggerates differences between layers. The slab's free faces can set its gap. The melt's height is fixed by an assumed volume for each oxide, which the added thickness mostly repeats.", "note": "This is one small glass. Its step scatters from glass to glass by 0.6 to 1.2 V, depending on the layer, so only the mean of many is a prediction. A state's shares are as the DFT code divides it among the atoms, and another division would give other shares.", "zero_of_the_shifts": "The blank only adds HfO₂ to HfO₂, which should shift nothing, yet its vacuum step lies 0.26 ± 0.05 V from that of the stack with no layer, for an unknown cause. So the zero of these shifts is unsure by about that much, and those from the blank were mostly more negative than the measured ones. This layer's mean shift is negative from the blank and positive from the stack with no layer, so the calculation doesn't show which way it moves a threshold.", "threshold_shift_of_all_cells_V": {"mean": -0.131, "standard_error": 0.058, "cells": 126, "mean_from_the_stack_with_no_layer": 0.15}, "r2SCAN": {"vacuum_step_hafnia_less_silica_eV": -2.564, "slab_gap_eV": 3.05, "highest_filled_state_shares": {"Si": 0.03, "O": 0.96, "Hf": 0.01, "Nb": 0.01, "Th": 0.0}, "lowest_empty_state_shares": {"Si": 0.0, "O": 0.32, "Hf": 0.04, "Nb": 0.62, "Th": 0.02}, "threshold_shift_V": 0.632, "largest_force_left_eV_per_angstrom": 0.06, "dopants": {"Nb": {"effective_coordination_number": 4.7, "oxygen_bond_angstrom": 1.927, "share_of_its_oxygens_on_Si": 0.32, "share_of_its_oxygens_on_Hf": 0.64}, "Th": {"effective_coordination_number": 6.79, "oxygen_bond_angstrom": 2.407, "share_of_its_oxygens_on_Si": 0.0, "share_of_its_oxygens_on_Hf": 0.86}}, "Si_O_Si_bridges": 41, "oxygens_on_one_Si": 14, "O_O_bonds": 0}, "structure_from_the_learned_potentials": {"cell_angstrom": [10.5, 10.5, 30.0], "elements": "Si O O O O Si Si O O O Si O Si O O Si Si O Si Si O O O O O O O Si O O Si O O O O O O O Si O Si Si O O Si O Si O O O O Si O O O O Si O O O Si O O Si O O Si O O Si Si Si O Hf Hf O O O O O O O O Hf O Hf O O O O O Hf O Hf O Hf O O O O O Hf Hf O O Hf Hf O O O O O Hf Hf O O O O Hf Hf O O O O Hf Hf O O O O Hf Hf O O Hf Hf O Hf Hf O O O Hf O Nb O O Nb O Nb O O O O Th O O O O Nb Nb O O O Th O O O O Nb O", "tags": "000001011011011100101010101100101100001101100101011011011110000110100100221222121111112221212121122121112212111222111122122112111222222112212211111111111111111111111111111", "positions_angstrom": [[2.89, 8.423, 5.924], [7.888, 6.806, 6.272], [8.286, 2.009, 7.25], [9.665, 8.575, 5.776], [4.387, 8.602, 5.349], [6.361, 8.735, 11.696], [6.776, 9.222, 8.805], [4.349, 3.933, 9.517], [5.332, 4.51, 15.659], [8.072, 8.752, 7.942], [0.688, 1.861, 13.116], [9.95, 3.674, 9.999], [1.938, 3.24, 6.991], [7.173, 0.185, 9.313], [9.076, 6.218, 13.721], [9.373, 5.205, 9.977], [1.843, 8.073, 8.465], [3.144, 2.26, 6.511], [7.864, 6.081, 12.623], [1.388, 6.0, 6.466], [5.904, 2.026, 10.668], [4.971, 0.527, 5.759], [10.047, 1.745, 14.325], [1.742, 9.541, 5.567], [6.323, 8.355, 10.093], [8.966, 5.626, 8.46], [8.286, 5.43, 11.188], [5.372, 5.189, 14.088], [0.643, 9.047, 7.924], [0.4, 2.81, 6.687], [9.941, 2.052, 10.233], [2.182, 4.626, 6.228], [1.231, 6.936, 12.39], [4.06, 9.968, 15.013], [7.006, 9.18, 5.514], [5.868, 2.868, 6.203], [1.496, 6.551, 7.997], [10.315, 5.756, 6.168], [1.468, 6.589, 10.832], [6.813, 5.074, 13.346], [8.16, 8.385, 6.347], [7.107, 0.931, 10.728], [7.247, 7.578, 12.404], [10.125, 0.452, 6.296], [8.85, 5.644, 6.837], [2.729, 2.768, 11.089], [0.329, 9.528, 6.386], [2.038, 7.922, 10.047], [4.987, 1.571, 8.262], [8.46, 1.76, 10.796], [0.001, 6.284, 10.298], [9.874, 1.693, 7.268], [0.277, 1.568, 11.563], [2.026, 9.413, 12.221], [2.157, 7.042, 5.489], [4.874, 8.86, 12.335], [1.348, 8.31, 13.219], [2.414, 5.324, 10.57], [0.226, 8.512, 19.079], [5.635, 9.435, 7.679], [4.702, 1.822, 6.67], [6.578, 3.609, 8.565], [3.113, 8.473, 7.541], [9.345, 6.011, 15.31], [7.948, 5.918, 16.139], [1.97, 3.516, 8.576], [2.791, 3.876, 9.945], [10.328, 1.296, 8.753], [8.047, 4.34, 6.373], [5.421, 2.764, 9.306], [7.188, 3.207, 7.095], [5.518, 9.542, 6.065], [3.52, 2.102, 22.824], [0.019, 0.632, 24.217], [0.002, 9.897, 20.505], [7.015, 2.102, 22.828], [5.264, 4.589, 24.594], [5.27, 7.031, 24.644], [3.546, 8.148, 19.398], [5.271, 9.839, 24.59], [10.494, 8.907, 13.928], [10.271, 7.209, 15.921], [8.74, 8.681, 20.826], [6.444, 5.289, 17.179], [2.534, 8.12, 14.3], [0.098, 4.893, 20.48], [0.016, 4.63, 22.637], [0.014, 7.353, 22.831], [0.024, 9.881, 22.632], [4.378, 1.112, 12.713], [1.772, 9.836, 24.588], [5.407, 7.463, 19.335], [3.517, 4.631, 22.638], [3.347, 4.659, 20.488], [0.017, 2.105, 22.83], [7.059, 4.815, 20.464], [2.98, 4.842, 18.484], [3.517, 7.351, 22.834], [8.765, 4.59, 24.592], [5.199, 5.883, 20.528], [7.022, 7.349, 22.825], [5.462, 2.027, 19.042], [8.977, 7.439, 19.115], [8.798, 5.936, 20.709], [1.771, 1.778, 24.64], [3.52, 0.632, 24.215], [3.236, 2.799, 13.028], [8.763, 7.034, 24.651], [4.199, 2.819, 17.679], [4.982, 6.654, 17.476], [8.556, 3.334, 20.872], [3.523, 9.876, 22.633], [7.018, 5.883, 24.221], [8.766, 3.22, 23.119], [6.669, 3.828, 18.618], [5.414, 8.717, 21.029], [3.462, 2.703, 15.2], [1.518, 2.84, 16.734], [7.016, 0.634, 24.219], [8.767, 8.469, 23.116], [9.132, 2.184, 17.205], [1.765, 4.586, 24.592], [8.771, 9.842, 24.584], [5.153, 3.355, 20.736], [4.0, 7.788, 15.635], [1.767, 8.467, 23.116], [8.895, 0.73, 20.882], [1.779, 3.52, 21.015], [6.73, 9.044, 18.895], [5.265, 1.783, 24.647], [5.266, 3.222, 23.119], [5.27, 8.468, 23.118], [1.761, 7.028, 24.646], [7.018, 9.879, 22.636], [0.013, 5.882, 24.222], [7.12, 10.222, 20.569], [5.571, 0.589, 17.307], [1.768, 3.22, 23.117], [3.514, 5.881, 24.224], [1.816, 9.276, 21.061], [8.765, 1.782, 24.646], [7.018, 4.627, 22.637], [3.67, 9.853, 20.499], [5.939, 8.616, 16.155], [3.253, 4.018, 16.525], [2.848, 5.843, 16.1], [5.082, 6.725, 14.376], [9.233, 2.049, 19.334], [1.995, 0.994, 13.623], [3.581, 10.043, 13.146], [10.308, 6.04, 18.655], [1.292, 3.349, 13.34], [2.824, 8.759, 17.03], [8.234, 10.242, 15.555], [1.852, 6.97, 18.209], [4.296, 4.435, 13.199], [10.317, 3.527, 19.079], [7.381, 1.218, 19.016], [8.685, 8.684, 17.398], [6.952, 9.796, 16.972], [9.847, 9.223, 15.738], [6.99, 10.248, 11.842], [10.019, 4.532, 15.569], [7.173, 6.338, 18.877], [3.048, 0.574, 16.769], [3.389, 0.626, 18.973], [0.596, 10.353, 16.369], [0.197, 0.898, 19.192], [5.358, 0.695, 20.594], [10.322, 2.735, 15.945], [1.8, 6.059, 20.457]]}, "structure_after_r2SCAN": {"cell_angstrom": [10.5, 10.5, 30.0], "elements": "Si O O O O Si Si O O O Si O Si O O Si Si O Si Si O O O O O O O Si O O Si O O O O O O O Si O Si Si O O Si O Si O O O O Si O O O O Si O O O Si O O Si O O Si O O Si Si Si O Hf Hf O O O O O O O O Hf O Hf O O O O O Hf O Hf O Hf O O O O O Hf Hf O O Hf Hf O O O O O Hf Hf O O O O Hf Hf O O O O Hf Hf O O O O Hf Hf O O Hf Hf O Hf Hf O O O Hf O Nb O O Nb O Nb O O O O Th O O O O Nb Nb O O O Th O O O O Nb O", "tags": "000001011011011100101010101100101100001101100101011011011110000110100100221222121111112221212121122121112212111222111122122112111222222112212211111111111111111111111111111", "positions_angstrom": [[2.89, 8.423, 5.924], [7.888, 6.806, 6.272], [8.286, 2.009, 7.25], [9.665, 8.575, 5.776], [4.387, 8.602, 5.349], [6.389, 8.751, 11.657], [6.776, 9.222, 8.805], [4.359, 3.918, 9.53], [5.343, 4.628, 15.486], [8.072, 8.752, 7.942], [0.724, 1.866, 13.048], [9.958, 3.673, 9.986], [1.938, 3.24, 6.991], [7.177, 0.187, 9.308], [9.171, 6.272, 13.541], [9.379, 5.197, 9.955], [1.843, 8.073, 8.465], [3.144, 2.26, 6.511], [7.897, 6.114, 12.528], [1.388, 6.0, 6.466], [5.944, 2.038, 10.661], [4.971, 0.527, 5.759], [10.026, 1.772, 14.184], [1.742, 9.541, 5.567], [6.338, 8.342, 10.076], [8.966, 5.626, 8.46], [8.239, 5.428, 11.103], [5.385, 5.258, 13.911], [0.643, 9.047, 7.924], [0.4, 2.81, 6.687], [9.958, 2.054, 10.209], [2.182, 4.626, 6.228], [1.33, 6.973, 12.374], [4.216, 10.076, 14.839], [7.006, 9.18, 5.514], [5.868, 2.868, 6.203], [1.496, 6.551, 7.997], [10.315, 5.756, 6.168], [1.487, 6.576, 10.815], [6.876, 5.115, 13.301], [8.16, 8.385, 6.347], [7.138, 0.936, 10.717], [7.27, 7.607, 12.374], [10.125, 0.452, 6.296], [8.85, 5.644, 6.837], [2.682, 2.775, 11.063], [0.329, 9.528, 6.386], [2.042, 7.906, 10.036], [4.987, 1.571, 8.262], [8.497, 1.75, 10.81], [-0.001, 6.261, 10.353], [9.874, 1.693, 7.268], [0.34, 1.576, 11.505], [2.047, 9.51, 12.017], [2.157, 7.042, 5.489], [4.882, 8.885, 12.239], [1.401, 8.423, 13.052], [2.439, 5.325, 10.551], [0.354, 8.601, 18.8], [5.635, 9.435, 7.679], [4.702, 1.822, 6.67], [6.578, 3.609, 8.565], [3.113, 8.473, 7.541], [9.44, 6.135, 15.13], [8.023, 6.059, 15.929], [1.97, 3.516, 8.576], [2.798, 3.88, 9.922], [10.328, 1.296, 8.753], [8.047, 4.34, 6.373], [5.434, 2.756, 9.302], [7.188, 3.207, 7.095], [5.518, 9.542, 6.065], [3.662, 2.209, 22.539], [0.161, 0.738, 23.932], [0.133, 9.995, 20.212], [7.158, 2.208, 22.544], [5.407, 4.696, 24.309], [5.413, 7.137, 24.36], [3.674, 8.26, 19.142], [5.414, 9.945, 24.305], [10.54, 9.022, 13.729], [10.351, 7.344, 15.728], [8.862, 8.782, 20.53], [6.533, 5.4, 16.947], [2.608, 8.377, 14.127], [0.238, 4.989, 20.2], [0.159, 4.736, 22.352], [0.156, 7.46, 22.547], [0.167, 9.987, 22.348], [4.399, 1.172, 12.588], [1.914, 9.942, 24.303], [5.529, 7.584, 19.078], [3.659, 4.737, 22.353], [3.49, 4.763, 20.224], [0.16, 2.211, 22.546], [7.176, 4.907, 20.189], [3.098, 4.984, 18.228], [3.66, 7.457, 22.549], [8.908, 4.696, 24.307], [5.322, 5.991, 20.257], [7.164, 7.456, 22.54], [5.573, 2.1, 18.766], [9.107, 7.515, 18.848], [8.931, 6.033, 20.439], [1.914, 1.884, 24.355], [3.662, 0.738, 23.93], [3.285, 2.834, 12.959], [8.906, 7.14, 24.367], [4.289, 2.975, 17.508], [5.087, 6.802, 17.209], [8.692, 3.432, 20.596], [3.666, 9.982, 22.348], [7.16, 5.99, 23.936], [8.908, 3.326, 22.834], [6.783, 3.928, 18.355], [5.554, 8.826, 20.757], [3.592, 2.734, 15.066], [1.607, 2.956, 16.513], [7.159, 0.74, 23.934], [8.909, 8.576, 22.832], [9.226, 2.294, 16.972], [1.907, 4.692, 24.308], [8.914, 9.949, 24.3], [5.305, 3.469, 20.498], [4.16, 7.963, 15.421], [1.909, 8.573, 22.831], [9.035, 0.831, 20.61], [1.934, 3.607, 20.738], [6.8, 9.176, 18.613], [5.408, 1.889, 24.362], [5.409, 3.328, 22.834], [5.413, 8.574, 22.833], [1.904, 7.134, 24.361], [7.16, 9.986, 22.351], [0.155, 5.988, 23.937], [7.249, 10.334, 20.289], [5.684, 0.734, 17.039], [1.911, 3.326, 22.832], [3.657, 5.988, 23.939], [1.948, 9.403, 20.776], [8.908, 1.889, 24.361], [7.161, 4.734, 22.352], [3.8, 9.969, 20.216], [6.105, 8.728, 15.883], [3.323, 4.141, 16.342], [2.898, 5.948, 15.879], [5.042, 6.795, 14.119], [9.366, 2.144, 19.066], [2.025, 0.998, 13.599], [3.598, 10.092, 12.982], [10.445, 6.126, 18.4], [1.315, 3.35, 13.372], [2.927, 8.861, 16.797], [8.325, 10.363, 15.297], [1.973, 7.101, 17.942], [4.352, 4.465, 13.006], [10.475, 3.604, 18.821], [7.509, 1.31, 18.752], [8.793, 8.854, 17.182], [7.057, 9.956, 16.714], [9.931, 9.37, 15.529], [7.025, 10.252, 11.832], [10.108, 4.668, 15.426], [7.283, 6.452, 18.627], [3.088, 0.697, 16.486], [3.542, 0.739, 18.707], [0.692, 10.497, 16.151], [0.335, 0.99, 18.908], [5.492, 0.807, 20.348], [10.413, 2.862, 15.711], [1.944, 6.155, 20.21]]}, "run_times": ["melt and quench of 2 cells with the learned potential PET-MAD, 64 runs (171 atoms): 2,318 to 5,538 s each on 4 vCPUs (AMD EPYC, Intel Xeon).", "r²SCAN relaxation, 128 runs (171 atoms): 137 to 704 s each on 16 vCPUs (AMD EPYC, Intel Xeon).", "HSE06 single point, 4 runs (171 atoms): 494 to 1,164 s each on 16 vCPUs (AMD EPYC, Intel Xeon)."]}